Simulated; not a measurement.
{"film": "amorphous Ga–Zn oxide (Ga:Zn = 5:1)", "defect": "one added H", "method": "Plane-wave PAW DFT in VASP 6.6.1, with the potentials In_d, Ga_d_GW, Zn, O and H, at 450 eV, in a periodic amorphous cell of about 72 metal atoms, made self-consistent at the one k-point (¼, ¼, ¼). Each run begins with a rough one in PBEsol, which in a charged cell gives a BRMIX warning, as it starts from neutral atoms. Every run is a single point at a structure that r²SCAN relaxed in our DFT code, in a cell that a learned potential had quenched. A defect's structure is a minimum from a search about one site. It needn't be the lowest there, nor its charge the stable one. The cell has one defect for about 100 O, and a uniform background cancels any charge. Its O are matched to the perfect film's by the least movement, which also names any vacant site, and a distance from the defect is from the nearest of that site and its H. r²SCAN and LAK are meta-GGAs, and HSE06 is a screened hybrid. A quadrupole coupling, as NMR sees it, is C_Q = eQV_zz/h, where V_zz is the largest principal value in size of the electric field gradient at the nucleus, with the atoms at rest and no spin. η is that tensor's asymmetry, from 0 to 1, and near 1 the sign of C_Q means little. Q is 2.85783 for ²H, −25.58 for ¹⁷O, 772 for ¹¹⁵In, 107 for ⁷¹Ga and 122 for ⁶⁷Zn, in mb (Pyykkö, Mol. Phys. 116, 1328, 2018), the last good to 8%. The cores are frozen, so their polarisation is left out. The atoms described are any H, any hydroxyl's O, the nearest metal to any H on metal and, where electrons are trapped, the nearby metal or pair of metals whose spheres gain most s electrons in r²SCAN. Beside an H, those must also match the metals that hold the electrons in our DFT code. If that leaves no O or no metal, the most changed one is added, which is that within 4 Å whose 1s level the defect moves most, up or down. In, Ga and Zn count as bonded to O within 2.65, 2.35 and 2.5 Å, and to H within 2.45, 2.2 and 2.25, and H to O within 1.3.", "film's_making": "The film is modelled by 8 cubic, periodic and stoichiometric cells of 174 atoms, with no surface and no hydrogen of their own. A learned potential cooled each from a melt, at 10 K/ps from 1,900 to 700 K, at no pressure. r²SCAN relaxed the cells to zero pressure, though a cube keeps a shear stress of about 1 GPa, and aged them: it put a vacancy (neutral, and +2) or a proton at each O, or a hydride beside each metal atom, relaxed, undid that and relaxed again, and kept any form that was over 0.04 eV lower with no O–O or metal–metal bond. A wider search can still find lower ones. A sputtered or ALD film isn't made so, and its structure may differ.", "known_errors": "Against PySCF's r²SCAN with all electrons in 11 small molecules, the gradients at In, Ga and Zn were on average 10 to 12% too small with the usual potentials, and 2 to 4% with semicore ones, which free the next s and p shells. With either they were about 4% too small at O, and 3% too large at H. In four cells of amorphous InGaZnO₄, semicore potentials raised In's by 10%, Ga's by 9% and Zn's by 4%. No value here is corrected for that. In five defects' cells with the usual potentials, a cutoff of 600 eV or four k-points moved an element's in r²SCAN by under 1% on average. No larger cell was tried, and no second code has repeated a film.", "lab_check": "Against seven measured couplings of Zn, Ga and O in crystalline oxides and hydroxides, r²SCAN's median miss was 20%, which misses our bar of 15%, LAK's 20% and HSE06's 18%. r²SCAN's were 20 to 26% too small at three Ga, 43% at the one Zn, and up to 17% too large at three O. With semicore potentials, which we tried afterwards, its median miss was 18%. We found none at In or H, or in a film.", "series": "Quadrupole couplings: added H atoms in amorphous Ga–Zn oxide (Ga:Zn = 5:1)", "cell": {"name": "cell 8, site 161", "atoms_with_no_defect": "Ga60 Zn12 O102", "side_Å": 12.8, "film's_density_g/cm³": 5.2}, "charge": "−1", "hydrogen_is": "H on metal", "atoms_within_4_Å_of_the_defect_or_described_below,_by_their_numbers_in_this_cell,_xyz_in_Å": "H 174: 0.00 0.00 0.00; Ga 58: 0.22 1.56 0.18; Zn 71: 0.47 -1.24 -1.29; O 148: -1.41 -0.59 -1.92; O 161: 2.40 -0.93 -0.43; O 104: -0.67 1.85 1.76; O 99: 2.05 1.85 0.25; O 101: -0.56 2.43 -1.28; Ga 9: -1.73 1.23 -2.08; O 129: 0.52 -2.32 1.80; O 86: -1.96 -1.02 2.01; Ga 3: 3.12 0.39 0.62; Ga 49: -2.05 0.81 2.37; O 108: 0.54 -3.17 -0.80; O 152: 1.01 -0.65 -3.17; O 137: 2.78 -0.24 2.36; Zn 65: -3.63 -0.32 -0.35; Ga 12: 2.22 -2.08 2.36; Ga 5: -0.84 -2.20 3.10; O 135: -3.52 1.14 1.31; O 124: -3.45 1.37 -1.34", "about_this_form": ["This form came from a search for H on metal, which usually isn't the lowest at this charge: in r²SCAN a hydroxyl beside a metal–metal bond is often lower."], "nuclei": [{"nucleus": "²H of atom 174", "is": "an H on metal", "neighbours_(and_how_many_O_each_metal_has)": "Ga at 1.58 Å (3 O), Zn at 1.85 Å (4 O); nearest O at 2.45 and 2.61 Å", "C_Q_MHz": {"r²SCAN": 0.083, "LAK": 0.086, "HSE06": 0.085}, "η": {"r²SCAN": 0.16, "LAK": 0.15, "HSE06": 0.17}}, {"nucleus": "¹⁷O of atom 148", "is": "the most changed O within 4 Å", "neighbours_(and_how_many_O_each_metal_has)": "Ga at 1.85 Å (4 O), Ga at 1.94 Å (5 O), Zn at 2.08 Å (4 O)", "from_the_defect_Å": 2.45, "in_the_perfect_film": "Ga at 1.88 Å (4 O), Ga at 1.98 Å (4 O), Zn at 2.00 Å (4 O)", "moved_from_there_Å": 0.24, "in_the_perfect_film_in_r²SCAN": {"C_Q_MHz": 5.39, "η": 0.33}, "C_Q_MHz": {"r²SCAN": 4.76, "LAK": 4.51, "HSE06": 4.91}, "η": {"r²SCAN": 0.73, "LAK": 0.77, "HSE06": 0.73}}, {"nucleus": "⁷¹Ga of atom 58", "is": "the nearest metal to an H on metal", "neighbours": "O at 1.84, 1.85 and 1.86 Å; H at 1.58 Å; nearest metal Ga at 3.00 Å", "from_the_defect_Å": 1.58, "in_the_perfect_film": "O at 1.86, 1.90, 1.91, 1.93 and 2.13 Å; nearest metal Ga at 2.76 Å", "moved_from_there_Å": 1.21, "in_the_perfect_film_in_r²SCAN": {"C_Q_MHz": -16.5, "η": 0.54}, "C_Q_MHz": {"r²SCAN": -5.2, "LAK": -5.0, "HSE06": -5.2}, "η": {"r²SCAN": 0.88, "LAK": 0.89, "HSE06": 0.85}}], "other_atoms_within_4_Å": {"columns": "the atom (and its neighbours), its distance from the defect in Å, C_Q in MHz in the perfect film in r²SCAN, the same here in r²SCAN, LAK and HSE06, and η here in r²SCAN", "rows": ["Zn 71 (4 O and 1 H, was 4 O) 1.85 22.6 -13.4 -13.6 -13.7 0.71", "O 161 (Ga2Zn) 2.61 5.13 4.75 4.44 4.95 0.23", "O 104 (Ga3) 2.64 5.42 5.86 5.40 6.11 0.38", "O 99 (Ga3) 2.77 4.34 4.45 4.19 4.62 0.41", "O 101 (Ga3) 2.80 5.65 5.54 5.09 5.80 0.38", "Ga 9 (4 O) 2.97 9.9 -11.6 -11.6 -12.0 0.88", "O 129 (Ga3) 2.99 4.41 4.53 4.20 4.70 0.69", "O 86 (Ga3) 2.99 3.55 3.73 3.50 3.86 0.61", "Ga 3 (4 O) 3.21 -8.6 -11.5 -11.5 -11.9 0.21", "Ga 49 (4 O) 3.24 10.0 11.9 11.8 12.3 0.51", "O 108 (Ga2Zn) 3.31 5.69 5.71 5.40 5.87 0.15", "O 152 (Ga2Zn) 3.39 5.76 5.88 5.48 6.09 0.56", "O 137 (Ga3) 3.65 6.08 6.00 5.50 6.25 0.24", "Zn 65 (4 O) 3.67 31.8 33.8 34.3 34.2 0.68", "Ga 12 (4 O) 3.85 15.3 15.7 15.8 16.4 0.15", "Ga 5 (5 O) 3.89 -20.1 -21.0 -21.2 -22.1 0.53", "O 135 (Ga3Zn) 3.92 1.86 -1.83 1.65 -2.00 1.00", "O 124 (Ga2Zn) 3.94 -2.81 -2.86 -2.67 -3.01 0.48"]}, "run_times": ["r²SCAN ground state, with core levels and field gradients, in VASP, 2 runs (174 to 175 atoms): 655 to 838 s each on 16 vCPUs (Intel Xeon).", "LAK ground state, with core levels and field gradients, in VASP (175 atoms): 916 s on 16 vCPUs (AMD EPYC).", "HSE06 ground state, with core levels and field gradients, in VASP (175 atoms): 3,116 s on 16 vCPUs (Intel Xeon)."]}